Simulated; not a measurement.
{"material": "amorphous SiO₂/largely crystalline HfO₂ with an oxide layer of 75% Na and 25% Dy", "family": "dipole layers between amorphous silica and largely crystalline hafnia", "design": {"dopant": "Na", "codopant": "Dy", "share": 25}, "added_cations_1e14_per_cm2": {"Dy": 1.81, "Na": 5.44}, "method": "Learned potentials made this structure. NEP89 quenched the two films, and PET-MAD relaxed them, and then, with every mass set to 25 u, melted the middle of the stack at 5000 K, held it at 3200 K for 4.5 ps, cooled it to 1400 K in 9 ps and then to 100 K, and relaxed it. r²SCAN in our DFT code at 500 eV (PAW, Γ point, dipole correction) then relaxed it for up to 12 steps, towards 0.12 eV/Å. Atoms tagged 0 stayed where the potentials put them, and those tagged 2 moved as one body. The undoped stacks' and crystalline oxides' values were calculated beforehand in our DFT code, with the same PAW files. A threshold shift is the vacuum step of a blank, which is the same stack with a layer of HfO₂, less this stack's. The learned potential is poor for open 4f shells, so it melted Y in place of Dy, and only the DFT relaxation tells the two apart. There Dy is trivalent, with its 4f electrons held in the core, so their levels are left out of the gap.", "check_against_measurements": "This method missed its check: for six elements, differences between mean shifts were 0.32 V off, where 0.25 was allowed and predicting no change gives 0.44. That supports a large change's direction, and not its size. The other quantities are unchecked. Measured with Dy alone, in other stacks: about −0.25 V from a 1 nm cap, of which an unknown share reached the interface (Van Elshocht et al., Journal of Vacuum Science and Technology B 27, 209, 2009). No measured shift was compared for Na.", "limits": "There is no silicon channel, gate metal or fixed charge, and the layer was put at the interface by hand. The potentials have no explicit long-range electrostatics. PET-MAD's energies favour large dipoles more than r²SCAN's do, so it probably exaggerates differences between layers. The slab's free faces can set its gap. The melt's height is fixed by an assumed volume for each oxide, which the added thickness mostly repeats.", "note": "This is one small glass. Its step scatters from glass to glass by 0.6 to 1.2 V, depending on the layer, so only the mean of many is a prediction. A state's shares are as our DFT code divides it among the atoms, and another division would give other shares.", "caution": "Some of these results are doubtful; see the notes after them.", "zero_of_the_shifts": "The blank only adds HfO₂ to HfO₂, which should shift nothing, yet its vacuum step lies 0.26 ± 0.05 V from that of the stack with no layer, for an unknown cause. So the zero of these shifts is unsure by about that much, and those from the blank were mostly more negative than the measured ones.", "threshold_shift_of_all_cells_V": {"mean": -1.34, "standard_error": 0.082, "cells": 127, "mean_from_the_stack_with_no_layer": -1.087}, "r2SCAN": {"vacuum_step_hafnia_less_silica_eV": 1.605, "slab_gap_eV": 2.546, "highest_filled_state_shares": {"Si": 0.0, "O": 0.95, "Hf": 0.04, "Na": 0.0, "Dy": 0.0}, "lowest_empty_state_shares": {"Si": 0.29, "O": 0.66, "Hf": 0.0, "Na": 0.05, "Dy": 0.0}, "threshold_shift_V": -2.853, "largest_force_left_eV_per_angstrom": 0.601, "dopants": {"Dy": {"effective_coordination_number": 5.64, "oxygen_bond_angstrom": 2.248, "share_of_its_oxygens_on_Si": 0.0, "share_of_its_oxygens_on_Hf": 1.0}, "Na": {"effective_coordination_number": 3.87, "oxygen_bond_angstrom": 2.339, "share_of_its_oxygens_on_Si": 0.64, "share_of_its_oxygens_on_Hf": 0.5}}, "Si_O_Si_bridges": 45, "oxygens_on_one_Si": 6, "O_O_bonds": 0}, "structure_from_the_learned_potentials": {"cell_angstrom": [10.5, 10.5, 28.0], "elements": "Si O O O O O O Si O Si O O Si O Si Si O O O O O O O Si O Si Si Si O Si O O Si O Si O O O Si Si O O O O O O Si Si O O O O O O Si Si O O O O O Si Si O O O O Si O Si O Si Hf O O Hf O O Hf Hf Hf O O Hf O O Hf O O O O O O Hf Hf O O Hf O O O O O O O O Hf O O Hf O O Hf Hf O O Hf O O O O O O Hf O Hf O O O Hf O O O Hf Hf Hf Hf O O O O O Hf Hf O Na Na O O Na Na O O Dy O Dy Na Na", "tags": "11101010101011101001100101010110001111101001011000011100110100110100000121111222111222112121221211121112111222122122121122212111121221212121222211111111111111", "positions_angstrom": [[7.236, 3.975, 11.561], [2.796, 9.918, 10.607], [1.348, 5.837, 13.598], [4.388, 4.452, 5.986], [2.227, 7.614, 11.867], [7.135, 4.186, 5.919], [2.579, 1.803, 11.801], [8.097, 5.47, 6.294], [7.615, 2.367, 11.815], [2.338, 1.19, 5.73], [6.491, 1.244, 9.722], [5.652, 2.505, 7.363], [5.643, 7.328, 9.622], [7.096, 6.631, 9.713], [1.259, 4.25, 14.194], [0.326, 8.301, 8.355], [8.869, 0.189, 10.457], [5.387, 7.601, 7.964], [7.51, 8.94, 6.897], [7.04, 10.407, 12.05], [3.965, 5.971, 12.8], [2.685, 3.723, 7.698], [7.8, 0.941, 7.488], [1.885, 3.185, 11.285], [9.202, 10.196, 5.342], [7.55, 0.978, 10.966], [0.176, 9.542, 5.673], [2.643, 6.83, 13.298], [9.549, 5.746, 5.593], [3.442, 0.871, 10.829], [8.592, 8.146, 11.81], [5.148, 8.707, 5.702], [6.307, 1.23, 8.135], [0.181, 9.492, 7.287], [1.727, 8.742, 10.861], [5.598, 4.244, 11.576], [9.574, 8.394, 9.349], [4.523, 6.318, 10.215], [7.353, 5.202, 8.982], [5.132, 10.328, 5.958], [10.357, 4.029, 14.93], [1.743, 5.409, 5.758], [5.978, 4.854, 8.2], [2.997, 4.328, 10.988], [0.517, 6.892, 7.565], [3.502, 1.567, 9.334], [4.296, 5.206, 11.407], [0.481, 6.482, 5.991], [0.49, 7.967, 5.205], [2.345, 2.781, 5.273], [3.814, 0.568, 5.413], [5.554, 8.684, 10.542], [1.667, 8.269, 9.284], [0.967, 3.572, 12.566], [2.765, 4.144, 6.128], [6.256, 7.944, 6.633], [7.732, 4.053, 10.001], [5.42, 8.898, 13.359], [8.501, 5.274, 7.87], [4.696, 0.428, 11.72], [6.557, 0.323, 5.295], [7.849, 10.387, 6.226], [5.663, 9.604, 11.949], [0.373, 9.394, 11.378], [1.267, 0.123, 5.101], [1.312, 2.789, 9.738], [5.297, 0.058, 7.584], [2.272, 2.344, 8.443], [1.971, 1.234, 7.314], [5.749, 4.013, 6.809], [7.004, 6.656, 6.014], [9.326, 9.117, 10.834], [9.932, 2.207, 22.464], [1.901, 0.507, 19.212], [7.011, 2.319, 17.335], [8.121, 7.228, 17.155], [4.579, 7.451, 19.118], [3.534, 3.956, 22.891], [2.092, 7.455, 21.369], [4.683, 5.704, 22.457], [8.195, 0.686, 17.434], [4.387, 0.321, 15.503], [4.43, 3.987, 18.987], [9.93, 5.706, 22.473], [5.932, 5.705, 20.872], [5.974, 0.454, 22.838], [0.439, 2.214, 18.531], [1.8, 3.905, 19.052], [8.783, 7.458, 22.899], [1.907, 2.119, 17.134], [8.786, 0.463, 22.899], [4.649, 0.382, 18.641], [8.784, 3.955, 22.894], [4.681, 9.202, 22.463], [3.26, 0.587, 17.226], [0.682, 9.2, 20.887], [7.205, 0.436, 15.447], [8.8, 3.995, 16.481], [7.198, 5.44, 17.291], [0.725, 3.958, 22.837], [7.138, 7.391, 19.115], [8.038, 4.927, 12.493], [9.568, 5.931, 16.593], [3.21, 9.203, 21.075], [9.876, 0.328, 18.594], [7.351, 7.735, 15.334], [3.288, 7.394, 17.589], [8.461, 2.208, 21.075], [0.726, 0.456, 22.837], [7.347, 7.457, 21.366], [6.93, 3.926, 19.362], [3.534, 7.454, 22.89], [9.933, 9.206, 22.474], [5.776, 5.579, 18.749], [8.46, 9.209, 21.088], [3.206, 5.705, 21.074], [6.076, 9.284, 15.419], [0.689, 2.205, 20.882], [7.315, 9.275, 17.334], [7.114, 0.499, 19.238], [0.68, 5.709, 20.886], [3.213, 2.204, 21.081], [5.975, 3.961, 22.838], [5.662, 2.36, 18.839], [3.535, 0.453, 22.894], [5.838, 9.124, 18.782], [9.757, 3.881, 18.423], [2.769, 7.81, 14.517], [1.886, 7.546, 19.215], [7.348, 0.458, 21.371], [2.147, 9.266, 17.195], [8.459, 5.708, 21.084], [5.974, 7.451, 22.833], [0.749, 9.289, 18.766], [7.345, 3.958, 21.366], [3.021, 4.064, 17.35], [4.681, 2.205, 22.47], [7.505, 3.539, 15.04], [5.935, 2.211, 20.887], [1.92, 5.878, 17.136], [0.724, 7.457, 22.847], [5.935, 9.201, 20.88], [2.096, 3.954, 21.365], [2.098, 0.454, 21.366], [4.396, 5.695, 17.169], [9.068, 2.946, 13.52], [0.761, 7.053, 15.575], [9.867, 7.958, 18.114], [2.569, 3.911, 15.041], [3.145, 9.91, 13.924], [9.805, 6.227, 12.303], [4.421, 2.483, 17.03], [9.582, 2.032, 16.79], [0.331, 5.781, 18.625], [4.862, 8.654, 16.931], [5.904, 2.217, 15.423], [7.138, 6.907, 13.258], [3.576, 9.337, 8.488]]}, "structure_after_r2SCAN": {"cell_angstrom": [10.5, 10.5, 28.0], "elements": "Si O O O O O O Si O Si O O Si O Si Si O O O O O O O Si O Si Si Si O Si O O Si O Si O O O Si Si O O O O O O Si Si O O O O O O Si Si O O O O O Si Si O O O O Si O Si O Si Hf O O Hf O O Hf Hf Hf O O Hf O O Hf O O O O O O Hf Hf O O Hf O O O O O O O O Hf O O Hf O O Hf Hf O O Hf O O O O O O Hf O Hf O O O Hf O O O Hf Hf Hf Hf O O O O O Hf Hf O Na Na O O Na Na O O Dy O Dy Na Na", "tags": "11101010101011101001100101010110001111101001011000011100110100110100000121111222111222112121221211121112111222122122121122212111121221212121222211111111111111", "positions_angstrom": [[7.134, 3.966, 11.52], [2.251, 10.288, 10.439], [1.159, 6.126, 13.086], [4.388, 4.452, 5.986], [2.536, 8.052, 11.922], [7.135, 4.186, 5.919], [2.604, 2.052, 11.784], [8.097, 5.47, 6.294], [7.578, 2.392, 11.863], [2.338, 1.19, 5.73], [6.482, 1.264, 9.716], [5.652, 2.505, 7.363], [5.696, 7.286, 9.581], [7.149, 6.619, 9.639], [0.932, 4.546, 13.744], [0.326, 8.301, 8.355], [8.838, 0.235, 10.518], [5.387, 7.601, 7.964], [7.51, 8.94, 6.897], [6.832, 10.462, 12.005], [3.885, 5.962, 12.699], [2.685, 3.723, 7.698], [7.8, 0.941, 7.488], [1.793, 3.313, 11.129], [9.202, 10.196, 5.342], [7.498, 1.014, 10.996], [0.176, 9.542, 5.673], [2.615, 6.908, 13.165], [9.549, 5.746, 5.593], [3.274, 0.999, 10.776], [8.178, 8.228, 11.617], [5.148, 8.707, 5.702], [6.307, 1.23, 8.135], [0.181, 9.492, 7.287], [1.632, 8.852, 10.878], [5.442, 4.088, 11.553], [9.523, 8.455, 9.278], [4.595, 6.282, 10.183], [7.36, 5.156, 8.988], [5.132, 10.328, 5.958], [9.997, 4.415, 14.395], [1.743, 5.409, 5.758], [5.978, 4.854, 8.2], [2.895, 4.448, 10.779], [0.517, 6.892, 7.565], [3.527, 1.684, 9.306], [4.238, 5.169, 11.32], [0.481, 6.482, 5.991], [0.49, 7.967, 5.205], [2.345, 2.781, 5.273], [3.814, 0.568, 5.413], [5.484, 8.725, 10.322], [1.623, 8.233, 9.348], [0.741, 3.759, 12.229], [2.765, 4.144, 6.128], [6.256, 7.944, 6.633], [7.608, 3.912, 9.928], [5.162, 8.828, 13.12], [8.501, 5.274, 7.87], [4.491, 0.301, 11.486], [6.557, 0.323, 5.295], [7.849, 10.387, 6.226], [5.524, 9.549, 11.765], [0.172, 9.08, 11.489], [1.267, 0.123, 5.101], [1.234, 2.756, 9.648], [5.297, 0.058, 7.584], [2.272, 2.344, 8.443], [1.971, 1.234, 7.314], [5.749, 4.013, 6.809], [7.004, 6.656, 6.014], [9.152, 9.101, 10.778], [9.622, 2.606, 21.829], [1.646, 0.887, 18.551], [6.717, 2.745, 16.714], [7.855, 7.638, 16.66], [4.25, 7.813, 18.423], [3.224, 4.355, 22.256], [1.782, 7.853, 20.734], [4.373, 6.103, 21.822], [7.897, 1.083, 16.903], [4.198, 0.679, 14.933], [4.105, 4.369, 18.384], [9.62, 6.105, 21.838], [5.622, 6.104, 20.237], [5.664, 0.853, 22.203], [0.136, 2.604, 17.967], [1.467, 4.279, 18.456], [8.472, 7.856, 22.264], [1.573, 2.508, 16.534], [8.476, 0.862, 22.264], [4.36, 0.74, 18.02], [8.473, 4.354, 22.259], [4.371, 9.601, 21.828], [2.96, 1.014, 16.648], [0.372, 9.598, 20.252], [7.031, 0.871, 14.886], [8.376, 4.387, 15.992], [6.826, 5.868, 16.635], [0.415, 4.357, 22.202], [6.824, 7.78, 18.521], [7.785, 5.212, 12.136], [9.23, 6.252, 16.109], [2.9, 9.602, 20.44], [9.608, 0.714, 17.982], [7.273, 8.165, 14.829], [2.97, 7.718, 16.816], [8.151, 2.606, 20.44], [0.416, 0.855, 22.202], [7.037, 7.855, 20.731], [6.625, 4.333, 18.708], [3.224, 7.853, 22.255], [9.623, 9.605, 21.839], [5.427, 5.964, 18.128], [8.15, 9.607, 20.453], [2.896, 6.104, 20.439], [5.933, 9.658, 14.92], [0.379, 2.604, 20.247], [7.017, 9.689, 16.803], [6.808, 0.963, 18.631], [0.37, 6.108, 20.25], [2.903, 2.602, 20.446], [5.665, 4.36, 22.203], [5.367, 2.762, 18.236], [3.225, 0.851, 22.259], [5.468, 9.469, 18.181], [9.415, 4.215, 17.862], [2.697, 7.673, 14.548], [1.598, 7.946, 18.535], [7.038, 0.856, 20.736], [1.866, 9.689, 16.458], [8.149, 6.106, 20.449], [5.664, 7.85, 22.198], [0.506, 9.669, 18.121], [7.035, 4.357, 20.73], [2.696, 4.425, 16.762], [4.371, 2.604, 21.835], [7.169, 3.953, 14.431], [5.625, 2.61, 20.252], [1.57, 6.191, 16.543], [0.414, 7.856, 22.212], [5.625, 9.6, 20.245], [1.786, 4.353, 20.73], [1.787, 0.852, 20.732], [4.079, 6.02, 16.512], [8.898, 2.409, 13.882], [0.309, 7.31, 15.009], [9.614, 8.366, 17.468], [2.27, 4.253, 14.563], [2.86, 9.774, 13.945], [9.463, 6.471, 12.225], [4.11, 2.844, 16.433], [9.244, 2.41, 16.142], [0.024, 6.134, 18.043], [4.628, 8.967, 16.27], [5.587, 2.57, 14.834], [6.525, 6.349, 13.637], [3.685, 9.302, 8.707]]}, "notes_on_the_results": {"known_limit": "Where our DFT code holds a lanthanide's 4f shell in the core, it uses pslibrary's PAW files with an added f projector. That projector was set by agreement with VASP, so a repeat in VASP isn't wholly independent. "}, "run_times": ["melt and quench of 2 cells with the learned potential PET-MAD, 64 runs (158 atoms): 2,603 to 5,170 s each on 4 vCPUs (AMD EPYC, Intel Xeon).", "r²SCAN relaxation in our DFT code, 127 runs (158 atoms): 119 to 779 s each on 16 vCPUs (AMD EPYC, Intel Xeon).", "HSE06 single point in our DFT code, 4 runs (158 atoms): 431 to 1,361 s each on 16 vCPUs (AMD EPYC, Intel Xeon)."]}